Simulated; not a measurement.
{"formula": "MgMnV2O6", "space_group": "Cm", "property": "altermagnetism and spin splitting", "method": {"name": "r²SCAN+U (U = 1.7 eV on Mn and 1 eV on V)", "program": "dft", "known_error": "Its classing of a given order agreed with a second analysis for all 137 antiferromagnets in our tests, so it is as sure as the calculated order and structure."}, "notes": ["These values belong to the calculated collinear order, which may well not be the real one, and another order would have others.", "The remaining notes are on the crystal's structure and ground state.", "In our tests on oxides, the gap in r²SCAN with a U missed measured ones by 0.5 eV on average, and was about as often too wide as too narrow.", "r²SCAN+U can choose the wrong magnetic order, or give one to a crystal that really has none."], "caution": "The crystal's structure or ground state is in some doubt; see the notes after the results.", "structure": {"cell": {"a": 10.878, "b": 3.762, "c": 7.448, "beta": 109.48}, "sites": [["Mg", "2a", 0, 0, 0], ["Mn", "2a", 0.3475, 0, 0.6882], ["V", "2a", 0.3521, 0, 0.1777], ["V", "2a", 0.9948, 0, 0.4987], ["O", "2a", 0.155, 0, 0.5675], ["O", "2a", 0.1912, 0, 0.0999], ["O", "2a", 0.4329, 0, 0.4532], ["O", "2a", 0.4302, 0, -0.0127], ["O", "2a", 0.9144, 0, 0.2217], ["O", "2a", 0.9314, 0, 0.7068]], "relaxed_in": "r²SCAN+U (U = 1.7 eV on Mn and 1 eV on V)", "starting_structure": "a calculated one from the Materials Project"}, "values": {"is_altermagnet": false, "largest_spin_moment_within_a_sphere_μB": 3.97}, "ground_state": {"method": "r²SCAN+U", "program": "dft", "energy_above_hull_meV_per_atom": 36, "magnetic_order": "antiferromagnetic"}, "notes_on_the_results": {"notes": ["In the calculated order, spins are opposed in half of the V1–V2 pairs at 3.03 Å and in half of the Mn–V2 pairs at 3.10 Å. An element's sites are numbered as they come in the structure. The real crystal's pattern can be another.", "It isn't an altermagnet, since a translation takes one spin's atoms to the other's, which makes the two spins' bands the same at every k-point. None of the orders that were searched is one.", "The remaining notes are on the crystal's structure and ground state.", "The crystal's relaxation moved far from the starting structure."]}}